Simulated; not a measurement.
{"material": "BaHf₀.₅Ge₀.₅O₃/LaSc₀.₅Lu₀.₅O₃ on LaSc₀.₅Lu₀.₅O₃(001)", "family": "junctions of perovskite oxides", "design": {"substrate": "LaSc0.5Lu0.5O3", "face": "001", "first": "BaHf0.5Ge0.5O3", "second": "LaSc0.5Lu0.5O3"}, "junction": "BaHf₀.₅Ge₀.₅O₃/LaSc₀.₅Lu₀.₅O₃ on LaSc₀.₅Lu₀.₅O₃(001)", "structure": "perovskite", "substrate": "LaSc₀.₅Lu₀.₅O₃", "face": "(001)", "method": {"program": "dft", "version": "0.2.0 for most permittivities and relaxations of superlattices", "settings": "PAW at 520 eV. Each layer is relaxed in r²SCAN as a strained bulk crystal. Its band edges are those of a dielectric-dependent hybrid, which is PBE0 with its share of exact exchange set once to the inverse of the layer's electronic permittivity in r²SCAN. r²SCAN adds the shifts from a finer k-mesh and from spin–orbit coupling. The potentials at the atoms of an r²SCAN superlattice line up the two layers, whose middles are held while the interfaces relax, and the barriers are the mean of its two interfaces'."}, "check_against_measurements": {"summary": "The barrier for holes was compared with five measured junctions (Schafranek et al., 2011; Treske et al., 2015; Baniecki et al., 2017; Kim et al., 2019; Hoffmann et al., 2026), which are too few for a verdict. Two of the five are photoemission values that their authors think 0.3 and 0.4 eV too small, and two more junctions were left out since laboratories disagree. Its mean error was 0.58 eV in a value, more than the measured values' mean size of 0.34 eV, and 0.43 eV in a change between two junctions, which beats predicting no change (0.73 eV) only through one of the five. Two barriers calculated as 1.1 eV were measured as 0.16 and 0.30 eV, and one calculated as −0.54 eV as 0.15 eV. HSE06, which hadn't been chosen beforehand, did better on the same five, with 0.37 eV in a value and 0.16 eV in a change. The barrier for electrons did worse than predicting no change, with a mean error of 1.2 eV on six junctions, whose values were derived from valence offsets and gaps, or from tunnelling fits that their authors call underestimates (Kim et al., 2017 and 2019; Cho et al., 2021). Alloys and the gaps are unchecked.", "properties": {"barrier for holes": {"bar": "missed, with too few cases, an error in a change of 0.43 eV, against a bar of 0.35 and 0.73 for predicting no change, and an error in a value of 0.58 eV, against a bar of 0.17", "least_change_taken_as_resolved": "0.75 eV"}}, "failed": {"barrier for electrons": "an error in a change of 0.83 eV, against a bar of 0.13 and 0.27 for predicting no change"}}, "warnings": "An alloy is one small ordered cell, the interfaces are undoped, and the atoms don't vibrate. Whether a layer could be grown, or would relax its strain, separate or take another structure, is untested. Each bulk layer keeps a centre of inversion, so a ferroelectric is calculated unpolarised. The superlattice's free planes can polarise. In five junctions with a titanate, barring their moves in the plane changed the r²SCAN line-up by up to 0.05 eV. Relaxed in the DFT code's r²SCAN, eleven alloys' lattice constants lay from 0.1% below to 0.8% above the interpolated ones, so an alloy's strains can be out by that much. Two B cations in equal amounts are in rock-salt order, whose gap may be far from a random alloy's. The layers share an AO plane at one interface and a BO₂ plane at the other, and the barriers are the mean of the two. Those planes leave no charge even where the cations' valences differ, so any electron gas is left out.", "definitions": "The barrier for electrons is the second layer's conduction edge less the first's, and that for holes is the first's valence edge less the second's. Of the four methods, the last is the result, and the only one that the check against measurements speaks of. The substrate only sets the lattice in the plane. Strain is positive under tension, against a lattice that in an alloy is interpolated linearly between calculated ones.", "barriers_from_the_first_layer_into_the_second_eV": {"r²SCAN": {"electrons": 0.54, "holes": -0.365}, "HSE06": {"electrons": 0.858, "holes": -0.273}, "dielectric-dependent hybrid": {"electrons": 0.833, "holes": -0.308}, "that hybrid with spin–orbit coupling": {"electrons": 0.847, "holes": -0.467}}, "calculated_alignment": "staggered (type II)", "layers": [{"material": "BaHf₀.₅Ge₀.₅O₃", "is_an_ordered_model_of_an_alloy": true, "strains_along_the_cell_vectors_in_the_plane_percent": [1.75, 1.75], "principal_strains_in_the_plane_percent": [1.75, 1.75], "strain_along_the_growth_percent": -1.97, "mean_bonds_A": {"Hf–O": 2.109, "Ge–O": 1.959}, "mean_B_O_B_angles_degrees": {"in the plane": 180.0, "across the plane": 180.0}, "electronic_permittivity_r2scan": 4.4, "share_of_exact_exchange": 0.227, "orbitals_of_the_edges_r2scan": {"valence": {"O 2p": 0.998}, "conduction": {"O 2s": 0.176, "O 2p": 0.16, "Hf 6s": 0.022, "Hf 5d": 0.252, "Ge 4s": 0.384, "Ba 5p": 0.006}}, "gap_eV": {"r²SCAN": 4.29, "HSE06": 5.429, "dielectric-dependent hybrid": 5.943, "that hybrid with spin–orbit coupling": 5.935}, "structure_before_relaxing_A": {"symbols": ["O", "O", "O", "O", "O", "O", "O", "O", "O", "O", "O", "O", "Hf", "Ge", "Ge", "Hf", "Ba", "Ba", "Ba", "Ba"], "cell": [[5.824, 0.0, 0.0], [0.0, 5.824, 0.0], [0.0, 0.0, 8.011315]], "positions": [[1.3104, 1.6016, -0.200282], [4.2224, 1.3104, 0.200282], [1.6016, 4.5136, -0.200282], [4.5136, 4.2224, 0.200282], [0.291201, 0.0, 2.002829], [2.620799, 2.912, 2.002829], [1.3104, 1.6016, 4.205939], [4.2224, 1.3104, 3.805376], [1.6016, 4.5136, 4.205939], [4.5136, 4.2224, 3.805376], [-0.291201, 0.0, 6.008486], [3.203201, 2.912, 6.008486], [0.0, 0.0, 0.0], [2.912, 2.912, 0.0], [0.0, 0.0, 4.005658], [2.912, 2.912, 4.005658], [2.912, 0.0, 2.002829], [0.0, 2.912, 2.002829], [2.912, 0.0, 6.008486], [0.0, 2.912, 6.008486]]}, "structure_after_relaxing_A": {"symbols": ["O", "O", "O", "O", "O", "O", "O", "O", "O", "O", "O", "O", "Hf", "Ge", "Ge", "Hf", "Ba", "Ba", "Ba", "Ba"], "cell": [[5.824, 0.0, 0.0], [0.0, 5.824, 0.0], [-4.8e-05, 0.0, 7.93523]], "positions": [[1.502757, 1.502794, 7.935269], [4.321193, 1.502809, -5e-06], [1.502758, 4.321191, 7.935235], [4.321195, 4.321206, -4e-05], [-7.4e-05, 4.7e-05, 2.077565], [2.91205, 2.912047, 1.89005], [1.409169, 1.409191, 3.96761], [4.414781, 1.409206, 3.967655], [1.409171, 4.414794, 3.967575], [4.414783, 4.414809, 3.96762], [5.824026, -4.7e-05, 5.857665], [2.911902, 2.911953, 6.04518], [0.0, -0.0, 0.0], [2.912, 2.912, -0.0], [-2.4e-05, -0.0, 3.967615], [2.911976, 2.912, 3.967615], [2.911998, -2.6e-05, 1.983799], [-2.2e-05, 2.911974, 1.983816], [2.911954, 2.6e-05, 5.951431], [-2.6e-05, 2.912026, 5.951414]]}}, {"material": "LaSc₀.₅Lu₀.₅O₃", "is_an_ordered_model_of_an_alloy": true, "strains_along_the_cell_vectors_in_the_plane_percent": [0.0, 0.0], "principal_strains_in_the_plane_percent": [0.0, 0.0], "strain_along_the_growth_percent": -0.0, "mean_bonds_A": {"Sc–O": 2.116, "Lu–O": 2.2}, "warning": "The spin–orbit shift of a valence edge with Lu 4f in it is r²SCAN's, and is too large. In LaLuO₃ the DFT code gives 0.21 eV in r²SCAN, and 0.04 eV in the hybrid itself.", "mean_B_O_B_angles_degrees": {"in the plane": 146.0, "across the plane": 143.4}, "electronic_permittivity_r2scan": 4.5, "share_of_exact_exchange": 0.222, "orbitals_of_the_edges_r2scan": {"valence": {"O 2p": 0.768, "Lu 4f": 0.19, "La 5p": 0.007, "La 5d": 0.023, "La 4f": 0.007}, "conduction": {"O 2p": 0.021, "Sc 3d": 0.348, "Lu 5d": 0.16, "La 5d": 0.108, "La 4f": 0.362}}, "gap_eV": {"r²SCAN": 4.464, "HSE06": 6.014, "dielectric-dependent hybrid": 6.468, "that hybrid with spin–orbit coupling": 6.315}, "structure_before_relaxing_A": {"symbols": ["O", "O", "O", "O", "O", "O", "O", "O", "O", "O", "O", "O", "Sc", "Lu", "Lu", "Sc", "La", "La", "La", "La"], "cell": [[5.824, 0.0, 0.0], [0.0, 5.824, 0.0], [0.0, 0.0, 8.236]], "positions": [[1.3104, 1.6016, -0.205909], [4.2224, 1.3104, 0.205909], [1.6016, 4.5136, -0.205909], [4.5136, 4.2224, 0.205909], [0.291187, 0.0, 2.059], [2.620813, 2.912, 2.059], [1.3104, 1.6016, 4.323909], [4.2224, 1.3104, 3.912091], [1.6016, 4.5136, 4.323909], [4.5136, 4.2224, 3.912091], [-0.291187, 0.0, 6.177], [3.203187, 2.912, 6.177], [0.0, 0.0, 0.0], [2.912, 2.912, 0.0], [0.0, 0.0, 4.118], [2.912, 2.912, 4.118], [2.912, 0.0, 2.059], [0.0, 2.912, 2.059], [2.912, 0.0, 6.177], [0.0, 2.912, 6.177]]}, "structure_after_relaxing_A": {"symbols": ["O", "O", "O", "O", "O", "O", "O", "O", "O", "O", "O", "O", "Sc", "Lu", "Lu", "Sc", "La", "La", "La", "La"], "cell": [[5.824, 0.0, 0.0], [0.0, 5.824, 0.0], [0.034678, 0.0, 8.235661]], "positions": [[1.169567, 1.719596, 7.754075], [4.124486, 1.142968, 0.481512], [1.734192, 4.681032, 7.754149], [4.689111, 4.104404, 0.481586], [0.647628, 0.231337, 2.014045], [2.281711, 3.143337, 2.103786], [1.229825, 1.769032, 4.599342], [4.064228, 1.192404, 3.636244], [1.79445, 4.631596, 4.599417], [4.628853, 4.054968, 3.636319], [5.21105, -0.231337, 6.221616], [3.576967, 2.680663, 6.131875], [-0.0, -0.0, 0.0], [2.912, 2.912, 0.0], [0.017339, -0.0, 4.117831], [2.929339, 2.912, 4.117831], [2.986774, -0.250823, 2.065491], [-0.057435, 2.661177, 2.05234], [2.871904, 0.250823, 6.17017], [0.092113, 3.162823, 6.183322]]}}], "superlattice": {"thicknesses_A": {"BaHf₀.₅Ge₀.₅O₃": 21.8, "LaSc₀.₅Lu₀.₅O₃": 26.8}, "atoms_held": [1, 3, 6, 8, 11, 14, 17, 20, 23, 26, 29, 31, 34, 36, 39, 42, 45, 48, 51, 53, 56, 59, 63, 66, 70, 73, 76, 79, 82, 85, 89, 92, 95, 98, 102, 105, 108, 111, 115, 118], "structure_before_relaxing_A": {"symbols": ["O", "O", "O", "O", "O", "O", "O", "O", "O", "O", "O", "O", "O", "O", "O", "O", "O", "O", "O", "O", "O", "O", "O", "O", "O", "O", "O", "O", "O", "O", "O", "O", "O", "Hf", "Hf", "Hf", "Ge", "Ge", "Ge", "Ge", "Ge", "Hf", "Hf", "Hf", "Ba", "Ba", "Ba", "Ba", "Ba", "Ba", "Ba", "Ba", "Ba", "Ba", "Ba", "O", "O", "O", "O", "O", "O", "O", "O", "O", "O", "O", "O", "O", "O", "O", "O", "O", "O", "O", "O", "O", "O", "O", "O", "O", "O", "O", "O", "O", "O", "O", "O", "O", "O", "O", "O", "O", "O", "O", "Sc", "Sc", "Sc", "Lu", "Lu", "Lu", "Lu", "Lu", "Lu", "Lu", "Sc", "Sc", "Sc", "La", "La", "La", "La", "La", "La", "La", "La", "La", "La", "La", "La", "La"], "cell": [[5.824, 0.0, 0.0], [0.0, 5.824, 0.0], [0.112572, 0.0, 48.587781]], "positions": [[1.502805, 1.502794, 3.9e-05], [1.502757, 1.502794, 7.935269], [1.502709, 1.502794, 15.870499], [4.321145, 1.502809, 7.935225], [4.321097, 1.502809, 15.870455], [1.502806, 4.321191, 5e-06], [1.502758, 4.321191, 7.935235], [1.50271, 4.321191, 15.870465], [4.321147, 4.321206, 7.93519], [4.321099, 4.321206, 15.87042], [5.823926, 4.7e-05, 2.077565], [5.823878, 4.7e-05, 10.012795], [5.82383, 4.7e-05, 17.948025], [2.91205, 2.912047, 1.89005], [2.912002, 2.912047, 9.82528], [2.911954, 2.912047, 17.76051], [1.409169, 1.409191, 3.96761], [1.409121, 1.409191, 11.90284], [1.409073, 1.409191, 19.83807], [4.414781, 1.409206, 3.967655], [4.414733, 1.409206, 11.902885], [4.414685, 1.409206, 19.838115], [1.409171, 4.414794, 3.967575], [1.409123, 4.414794, 11.902805], [1.409075, 4.414794, 19.838035], [4.414783, 4.414809, 3.96762], [4.414735, 4.414809, 11.90285], [4.414687, 4.414809, 19.83808], [5.824026, 5.823953, 5.857665], [5.823978, 5.823953, 13.792895], [2.911902, 2.911953, 6.04518], [2.911854, 2.911953, 13.98041], [2.911806, 2.911953, 21.91564], [0.0, 0.0, 0.0], [5.823952, 0.0, 7.93523], [5.823904, 0.0, 15.87046], [2.911952, 2.912, 7.93523], [2.911904, 2.912, 15.87046], [5.823976, 0.0, 3.967615], [5.823928, 0.0, 11.902845], [5.82388, 0.0, 19.838075], [2.911976, 2.912, 3.967615], [2.911928, 2.912, 11.902845], [2.91188, 2.912, 19.838075], [2.911998, 5.823974, 1.983799], [2.91195, 5.823974, 9.919029], [2.911902, 5.823974, 17.854259], [5.823978, 2.911974, 1.983816], [5.82393, 2.911974, 9.919046], [5.823882, 2.911974, 17.854276], [2.911954, 2.6e-05, 5.951431], [2.911906, 2.6e-05, 13.886661], [5.823974, 2.912026, 5.951414], [5.823926, 2.912026, 13.886644], [5.823878, 2.912026, 21.821874], [1.143426, 1.719596, 23.399212], [1.178104, 1.719596, 31.634873], [1.212782, 1.719596, 39.870534], [4.133024, 1.142968, 24.36231], [4.167702, 1.142968, 32.597971], [4.20238, 1.142968, 40.833632], [4.124486, 1.142968, 0.481512], [1.708052, 4.681032, 23.399286], [1.742729, 4.681032, 31.634947], [1.777408, 4.681032, 39.870608], [4.697648, 4.104404, 24.362384], [4.732326, 4.104404, 32.598045], [4.767004, 4.104404, 40.833706], [4.689111, 4.104404, 0.481586], [0.656166, 0.231337, 25.894843], [0.690844, 0.231337, 34.130504], [0.725522, 0.231337, 42.366165], [2.290248, 3.143337, 25.984584], [2.324926, 3.143337, 34.220245], [2.359604, 3.143337, 42.455906], [1.238362, 1.769032, 28.48014], [1.27304, 1.769032, 36.715801], [1.307718, 1.769032, 44.951462], [4.072766, 1.192404, 27.517042], [4.107444, 1.192404, 35.752703], [4.142122, 1.192404, 43.988364], [1.802988, 4.631596, 28.480215], [1.837666, 4.631596, 36.715876], [1.872344, 4.631596, 44.951537], [4.63739, 4.054968, 27.517117], [4.672068, 4.054968, 35.752778], [4.706746, 4.054968, 43.988439], [5.18491, 5.592663, 21.866753], [5.219588, 5.592663, 30.102414], [5.254266, 5.592663, 38.338075], [5.288944, 5.592663, 46.573736], [3.585504, 2.680663, 30.012673], [3.620182, 2.680663, 38.248334], [3.65486, 2.680663, 46.483995], [5.832538, 0.0, 23.880798], [5.867216, 0.0, 32.116459], [5.901894, 0.0, 40.35212], [2.920538, 2.912, 23.880798], [2.955216, 2.912, 32.116459], [2.989894, 2.912, 40.35212], [2.912, 2.912, -0.0], [5.849877, 0.0, 27.998629], [5.884554, 0.0, 36.23429], [5.919233, 0.0, 44.469951], [2.937876, 2.912, 27.998629], [2.972554, 2.912, 36.23429], [3.007232, 2.912, 44.469951], [2.995311, 5.573177, 25.946289], [3.029989, 5.573177, 34.18195], [3.064667, 5.573177, 42.417611], [5.775103, 2.661177, 25.933138], [5.80978, 2.661177, 34.168799], [5.844458, 2.661177, 42.40446], [2.845764, 0.250823, 21.815307], [2.880442, 0.250823, 30.050968], [2.91512, 0.250823, 38.286629], [2.949798, 0.250823, 46.52229], [0.100651, 3.162823, 30.06412], [0.135329, 3.162823, 38.299781], [0.170007, 3.162823, 46.535442]]}, "structure_after_relaxing_A": {"symbols": ["O", "O", "O", "O", "O", "O", "O", "O", "O", "O", "O", "O", "O", "O", "O", "O", "O", "O", "O", "O", "O", "O", "O", "O", "O", "O", "O", "O", "O", "O", "O", "O", "O", "Hf", "Hf", "Hf", "Ge", "Ge", "Ge", "Ge", "Ge", "Hf", "Hf", "Hf", "Ba", "Ba", "Ba", "Ba", "Ba", "Ba", "Ba", "Ba", "Ba", "Ba", "Ba", "O", "O", "O", "O", "O", "O", "O", "O", "O", "O", "O", "O", "O", "O", "O", "O", "O", "O", "O", "O", "O", "O", "O", "O", "O", "O", "O", "O", "O", "O", "O", "O", "O", "O", "O", "O", "O", "O", "O", "Sc", "Sc", "Sc", "Lu", "Lu", "Lu", "Lu", "Lu", "Lu", "Lu", "Sc", "Sc", "Sc", "La", "La", "La", "La", "La", "La", "La", "La", "La", "La", "La", "La", "La"], "cell": [[5.824, 0.0, 0.0], [0.0, 5.824, 0.0], [0.112572, 0.0, 48.587781]], "positions": [[1.154514, 1.667672, -0.511956], [1.502757, 1.502794, 7.935269], [1.489036, 1.505318, 15.859965], [4.321145, 1.502809, 7.935225], [4.31933, 1.503792, 15.886412], [1.648334, 4.686596, -0.518778], [1.502758, 4.321191, 7.935235], [1.494645, 4.325812, 15.846855], [4.321147, 4.321206, 7.93519], [4.318779, 4.322525, 15.878603], [5.925417, 0.010446, 2.053727], [5.823878, 4.7e-05, 10.012795], [5.873291, -0.031734, 17.963536], [2.771982, 2.930778, 2.013276], [2.912002, 2.912047, 9.82528], [2.85998, 2.92454, 17.730964], [1.417537, 1.378313, 4.03403], [1.409121, 1.409191, 11.90284], [1.427269, 1.363036, 19.928521], [4.422393, 1.401361, 3.954955], [4.414733, 1.409206, 11.902885], [4.411794, 1.421572, 19.718523], [1.383823, 4.401553, 4.035586], [1.409123, 4.414794, 11.902805], [1.42492, 4.446323, 19.972383], [4.415357, 4.418495, 3.954203], [4.414735, 4.414809, 11.90285], [4.339765, 4.463202, 19.822121], [5.795513, 5.821519, 5.871983], [5.823978, 5.823953, 13.792895], [2.921296, 2.910994, 6.081879], [2.911854, 2.911953, 13.98041], [3.093319, 2.672187, 21.788344], [-0.073587, 0.024846, -0.086012], [5.823952, 0.0, 7.93523], [5.823553, 0.000394, 15.870387], [2.911952, 2.912, 7.93523], [2.900118, 2.918732, 15.859925], [5.83979, -0.013737, 3.97792], [5.823928, 0.0, 11.902845], [5.798194, 0.042571, 19.8669], [2.895568, 2.899318, 4.009085], [2.911928, 2.912, 11.902845], [2.920603, 2.951501, 19.81261], [2.907672, 5.799874, 2.058218], [2.91195, 5.823974, 9.919029], [2.898971, 5.841595, 17.839606], [5.81649, 2.883173, 2.056879], [5.82393, 2.911974, 9.919046], [5.816097, 2.921793, 17.846236], [2.916198, -0.006922, 5.977006], [2.911906, 2.6e-05, 13.886661], [5.816366, 2.907424, 5.976481], [5.823926, 2.912026, 13.886644], [5.839186, 2.977471, 21.852052], [1.120533, 1.763484, 23.777831], [1.178104, 1.719596, 31.634873], [1.216347, 1.722202, 39.854502], [4.123776, 1.082665, 24.14545], [4.167702, 1.142968, 32.597971], [4.209384, 1.152291, 40.803548], [4.062724, 1.101938, 0.028991], [1.903729, 4.810754, 23.470656], [1.742729, 4.681032, 31.634947], [1.776282, 4.681658, 39.85411], [4.745508, 4.100734, 24.299901], [4.732326, 4.104404, 32.598045], [4.763314, 4.113896, 40.808934], [4.755426, 4.070466, 0.022286], [0.635437, 0.1366, 25.915952], [0.690844, 0.231337, 34.130504], [0.74316, 0.242669, 42.307116], [2.33141, 3.192567, 26.017451], [2.324926, 3.143337, 34.220245], [2.351953, 3.15386, 42.403442], [1.256879, 1.766596, 28.462788], [1.27304, 1.769032, 36.715801], [1.31092, 1.772811, 44.874679], [4.098219, 1.214041, 27.460407], [4.107444, 1.192404, 35.752703], [4.147709, 1.190868, 43.933701], [1.79456, 4.618066, 28.522097], [1.837666, 4.631596, 36.715876], [1.884138, 4.644269, 44.87072], [4.646689, 4.063336, 27.524741], [4.672068, 4.054968, 35.752778], [4.724174, 4.052825, 43.951407], [5.54189, 5.861072, 21.715866], [5.213634, 5.596131, 30.109581], [5.254266, 5.592663, 38.338075], [5.373521, 5.664318, 46.471479], [3.601169, 2.6722, 30.017066], [3.620182, 2.680663, 38.248334], [3.614044, 2.707202, 46.354547], [5.942361, -0.012974, 23.904383], [5.867216, 0.0, 32.116459], [5.903756, 0.003894, 40.320719], [2.912575, 2.89879, 23.946894], [2.955216, 2.912, 32.116459], [2.991581, 2.916076, 40.323918], [2.934308, 2.965946, -0.133095], [5.852248, -0.001519, 28.005865], [5.884554, 0.0, 36.23429], [5.943741, 0.002041, 44.377085], [2.968251, 2.927818, 28.010907], [2.972554, 2.912, 36.23429], [2.993593, 2.922399, 44.389397], [3.023941, 5.590318, 25.887599], [3.029989, 5.573177, 34.18195], [3.070635, 5.57688, 42.369748], [5.835447, 2.663815, 25.928749], [5.80978, 2.661177, 34.168799], [5.847223, 2.661964, 42.356115], [2.999847, 0.15563, 21.8197], [2.878445, 0.249825, 30.054436], [2.91512, 0.250823, 38.286629], [2.971212, 0.281786, 46.439613], [0.116979, 3.167554, 30.054431], [0.135329, 3.162823, 38.299781], [0.12485, 3.154654, 46.444479]]}}, "run_times": ["r²SCAN relaxation of a strained layer in the DFT code, 4 runs (20 atoms): 47 to 67 s each on 16 vCPUs (AMD EPYC, Intel Xeon).", "r²SCAN bands and permittivity of a strained layer in the DFT code (20 atoms): 381 s on 16 vCPUs (AMD EPYC).", "r²SCAN, HSE06, dielectric-dependent hybrid and spin–orbit levels of a strained layer in the DFT code, 2 runs (20 atoms): 257 to 325 s each on 16 vCPUs (Intel Xeon).", "r²SCAN bands and permittivity of a strained layer in the DFT code (20 atoms): 131 s on 16 vCPUs (AMD EPYC).", "r²SCAN relaxation of the superlattice (120 atoms): 414 s on 16 vCPUs (AMD EPYC)."]}